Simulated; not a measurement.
{"formula": "GeAtBr", "space_group": "P3m1", "property": "effective masses", "method": {"name": "r²SCAN+rVV10 without spin–orbit coupling or phonons, as the bare bands' conductivity masses, averaged over each edge's carriers at 300 K", "program": "The DFT code and BoltzTraP2 26.3.1", "known_error": "Without spin–orbit coupling, masses in compounds of Tl, Pb, Bi, Po or At can be far off, and in our tests on two lead chalcogenides were about four times the measured ones or more."}, "notes": ["A carrier's mass is the harmonic mean over directions.", "The distance to the next band is the least at one k-point, among the states within 0.1 eV of the edge.", "Spin–orbit coupling on its heavy atoms can change the masses markedly.", "Coordinates of k are in the reciprocal axes of the conventional cell.", "The remaining notes are on the crystal's structure and ground state.", "Nearly all the compounds of At from which the hull is built are copies of like elements' compounds, so a missing competing phase is likelier than usual.", "Spin–orbit coupling, left out unless a result names it, is strong in At. In our r²SCAN tests it raised four astatides' formation energies by 0.2 eV per At atom, lowered KAtF₄'s by as much, and narrowed the astatides' gaps by up to 0.9 eV.", "The gap in r²SCAN+rVV10 is typically 20 to 30% too narrow, by our tests.", "With spin–orbit coupling a gap in r²SCAN+rVV10 is usually too narrow, so it needn't be nearer the real one than the gap without."], "values": {"electron_mass_mₑ": 0.26, "electron_masses_by_direction_mₑ": {"in the ab plane": 0.2, "along c": 0.84}, "electron_density_of_states_mass_mₑ": 0.3, "effective_density_of_conduction_states_at_300_K_per_cm3": 4.1e+18, "conduction_bottom_at": "A", "distance_to_the_next_conduction_band_eV": 0.91, "hole_mass_mₑ": 1.2, "hole_masses_by_direction_mₑ": {"in the ab plane": 1.2, "along c": 1.2}, "hole_density_of_states_mass_mₑ": 5.2, "effective_density_of_valence_states_at_300_K_per_cm3": 2.9e+20, "valence_top_at": "near k = (0.07, 0.01, 0.47)", "distance_to_the_next_valence_band_eV": 0.46}, "structure": {"cell": {"a": 4.174, "c": 6.608}, "sites": [["Ge", "1a", 0, 0, 0], ["At", "1b", "1/3", "2/3", 0.2812], ["Br", "1c", "2/3", "1/3", 0.7665]], "relaxed_in": "r²SCAN+rVV10", "starting_structure": "a guess, made by putting other elements into another crystal's structure, with its cell estimated from like compounds, by learned potentials and a fit to DFT's volumes"}, "ground_state": {"method": "r²SCAN+rVV10", "program": "dft", "energy_above_hull_meV_per_atom": 15, "magnetic_order": "none"}, "run_times": {"this_property": ["r²SCAN+rVV10 single point with band energies, 6 runs (3 atoms, 144 k-points): from 7 s (bands at 1 k-point) to 25 s (bands at 320 k-points) on 4 vCPUs (AMD EPYC), summing to 96 s.", "BoltzTraP2, band interpolation and Boltzmann transport (3 atoms, 2 bands, 588 irreducible k-points): 9 s on 4 vCPUs (AMD EPYC).", "Together these used 7.0 vCPU-minutes."]}}